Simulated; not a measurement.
{"formula": "GdMgB5O10", "space_group": "P2_1/c", "property": "Mössbauer parameters", "of": {"nucleus": "155Gd"}, "method": {"name": "r²SCAN", "program": "dft", "known_error": "In our tests its isomer shifts missed 17 measured ones by 0.02 mm/s on average, of a range of 0.7."}, "notes": ["The parameters are for atoms at rest. Velocities are for the γ ray of 86.5 keV. The coupling is eQVzz, for the ground level's tabulated quadrupole moment Q of +1270 mb (Stone, IAEA, INDC(NDS)-0833, 2021).", "The isomer shift is against a source in SmPd₃, from the density at the nucleus by a straight line that is fitted to the measured shifts of 17 sites. Thirteen of those sites are in closely related silicides, and none is in an oxide. In our tests on three metals, Vzz was 0.4 to 1.6 times the measured one.", "Spin–orbit coupling is left out, which can move the gradients at and beside Gd. In our tests it moved some heavy elements' by next to nothing, and Bi's in Bi₂Se₃ by over half.", "The gradients are those of the magnetic state, whose order, uneven filling of the orbitals or slight distortion can give a site a gradient or an asymmetry that the structure's symmetry forbids.", "The remaining notes are on the crystal's structure and ground state.", "The gap in r²SCAN is typically 20 to 30% too narrow, by our tests.", "r²SCAN can choose the wrong magnetic order, or give one to a crystal that really has none."], "caution": "The crystal's structure or ground state is in some doubt; see the notes after the results.", "structure": {"cell": {"a": 8.622, "b": 7.583, "c": 12.383, "beta": 130.95}, "sites": [["Gd", "4e", 0.0514, 0.1885, 0.2373], ["Mg", "4e", 0.4775, 0.5899, 0.8738], ["B", "4e", 0.0912, 0.672, 0.6074], ["B", "4e", 0.1542, 0.5973, 0.9996], ["B", "4e", 0.2745, 0.0312, 0.053], ["B", "4e", 0.3471, 0.5788, 0.2624], ["B", "4e", 0.4799, 0.1886, 0.9129], ["O", "4e", 0.026, 0.7258, 0.9837], ["O", "4e", 0.0881, 0.1045, 0.9149], ["O", "4e", 0.1169, 0.5443, 0.8808], ["O", "4e", 0.2034, 0.7146, 0.2357], ["O", "4e", 0.2346, 0.5269, 0.6473], ["O", "4e", 0.3163, 0.5352, 0.1322], ["O", "4e", 0.3166, 0.0859, 0.8076], ["O", "4e", 0.3238, 0.6283, 0.5085], ["O", "4e", 0.4264, 0.1497, 0.4277], ["O", "4e", 0.4471, 0.1517, 0.1297]], "relaxed_in": "r²SCAN", "starting_structure": "a calculated one from the Materials Project"}, "values": {"sites": {"Gd": {"isomer_shift_mm_per_s": 0.62, "quadrupole_coupling_mm_per_s": -9.46, "Vzz_1e21_V_per_m2": -21.5, "asymmetry": 0.43, "Vzz_axis": "towards a neighbouring O"}}}, "ground_state": {"method": "r²SCAN", "program": "dft", "energy_above_hull_meV_per_atom": 0, "magnetic_order": "antiferromagnetic", "kind_of_order_is_decided_in_this_method": false}, "notes_on_the_results": {"notes": ["No hyperfine field is given, since in our tests at Eu and Gd its contact part was 3 to 8 times the whole measured field.", "The remaining notes are on the crystal's structure and ground state.", "The magnetic order is undecided, since the lowest states are too close to rank with confidence."]}, "run_times": {"this_property": ["r²SCAN single point with electric field gradients (68 atoms, 75 k-points, spin-polarised): 3.3 min on 16 vCPUs (AMD EPYC)."]}}